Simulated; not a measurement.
{"formula": "HfZr2NiRh2Al3", "space_group": "Amm2", "property": "surface energy and work function", "of": {"face": "(1 3 1)", "terminations": ["NiAl, with Zr at 0.48 Å beneath it as cut", "2 Rh, with HfZr at 0.23 Å beneath it as cut"]}, "method": {"name": "r²SCAN on a slab", "program": "dft", "known_error": "In our r²SCAN tests, work functions were 0.2 eV too low on average and up to 0.7 (37 faces of 16 crystals), and five elements' mean surface energies within 21% of measurement; compounds' are untested."}, "notes": ["The slab has no spin, so any moment that Ni would take up at the face is left out.", "The surface stress is rough: in our test on one face of a metal, it went from 0.8 to 1.9 N/m with the mesh and the thickness.", "The slab's two sides differ, so its energy and stress are their means, and any pair of numbers is in the order of the terminations.", "The slab is bare and stoichiometric. A learned potential (PET-OMat) chose its cut and starting positions, from which r²SCAN relaxed it, with its middle held. A reconstruction may have been missed, and no other thickness was tried.", "The values leave out spin–orbit coupling."], "structure": {"cell": {"a": 3.441, "b": 12.23, "c": 7.093}, "sites": [["Hf", "2a", 0, 0, 0], ["Zr", "4d", 0, 0.2028, 0.3928], ["Ni", "2a", 0, 0, 0.597], ["Rh", "4e", 0.5, 0.1653, 0.095], ["Al", "2b", 0.5, 0, 0.35], ["Al", "4e", 0.5, 0.1224, 0.7191]], "relaxed_in": "r²SCAN", "starting_structure": "a calculated one from the Open Quantum Materials Database", "slab": {"atoms": 45, "thickness_A": 12.3, "surface_cell": {"a": 7.86, "b": 7.88, "gamma": 102.4}}}, "values": {"mean_surface_energy_J_per_m2": 1.88, "work_function_eV": [4.33, 4.2], "mean_tensile_surface_stress_averaged_over_directions_N_per_m": 1.8, "outer_atoms_move_out_from_slab_middle_A": [{"Al": -0.11, "Ni": -0.27}, {"Rh": -0.12}]}, "ground_state": {"method": "r²SCAN", "program": "dft", "energy_above_hull_meV_per_atom": 1, "magnetic_order": "none"}, "notes_on_the_results": {"notes": ["The cut breaks 9.9 Zr–Al (3.01 to 3.05 Å), 6.6 Zr–Rh (2.76 Å), 5.0 Hf–Al (3.02 to 3.03 Å), 5.0 Ni–Al (2.44 to 2.46 Å), 3.3 Al–Al (2.99 to 3.02 Å), 3.3 Hf–Rh (2.74 Å), 3.3 Rh–Al (2.71 to 2.74 Å), 3.3 Zr–Zr (3.44 Å), 1.7 Hf–Hf (3.44 Å) and 1.7 Zr–Ni (2.87 Å) bonds per nm², for the two new faces together."]}, "run_times": {"this_property": ["The learned potential PET-OMat, first guess at the structure, which DFT may not use (9 atoms): 9 s on 4 vCPUs (AMD EPYC).", "The learned potential PET-OMat, screening and relaxations of candidate slabs, 3 runs (at most 112 atoms): from 37 s (1 face) to 4.7 min (12 faces) on 16 vCPUs (AMD EPYC), summing to 6.5 min.", "r²SCAN relaxation in a fixed cell, 4 runs (cell with vacuum): from 67 s (27 atoms, 66 k-points, 5 steps) to 2.5 min (45 atoms, 25 k-points, 7 steps) on 16 vCPUs, summing to 6.5 min.", "r²SCAN single point, 7 runs: from 37 s (9 atoms, 1,408 k-points) to 89 s (45 atoms, 49 k-points, cell with vacuum) on 16 vCPUs, summing to 6.3 min.", "Together these used 5.2 vCPU-hours.", "These runs were for 4 cuts of its faces together."]}}